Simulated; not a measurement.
{"material": "amorphous Si₄₅B₃₀Ge₂₅ oxide", "family": "silicate glasses and oxynitrides", "design": {"base": "Si", "second": "Ge", "second_percent": 25, "third": "B", "third_percent": 30, "fourth": null, "fourth_percent": 0, "nitrogen": 0}, "nominal_atomic_percent": {"B": 10.53, "Ge": 8.77, "O": 64.91, "Si": 15.79}, "method": "One cell of this glass, which learned potentials quenched from the melt and DFT then relaxed. One cell's values scatter about the glass's. Springs kept the hot anions from pairing. So fast a quench leaves more disorder than a real glass has, and the composition may really crystallise or unmix. VASP then calculated the cells in r²SCAN+rVV10 at one k-point, without spin. A cell counts as relaxed if no force is over 0.15 eV/Å. A learned potential proposes how the ions follow a strain or a field, and directions in which it slides are pinned. That can leave one cell's modulus a fifth too high. The moduli are Voigt's averages, an upper bound. Neighbours are counted within 1.32 times the cation's usual distance to its three nearest anions, and their means are over the cations. The mean bond length averages each kind of bond's median. The formation energy is from the elements' crystals and molecules, whose runs had their own cutoff and k-meshes, with no correction. The electrons' responses are plain r²SCAN's. The spectrum is of independent electrons on a finer mesh, with the empty bands raised by HSE06's shift. Tauc's line is fitted where α is 30,000 to 100,000 per cm, and no gap is given where it ends well below the cells' lowest transitions. The index is at 633 nm, from ε∞ in a finite field, with that spectrum's dispersion.", "check_against_measurements": {"summary": "Against measurements on dense films and bulk glasses of oxides and oxynitrides, this method's mean error, and its root-mean-square error in a change, were: density 1% low and 5% (45 cases); Young's modulus 18% low and 21% (29 cases); index 1% high and 3% (34 cases); dielectric constant κ 3% low and 37% (76 cases); Tauc gap 13% low and 23% (31 cases, and 1 with no value). Over amorphous materials of all sorts, they were 1% high and 2% for 50 bond lengths, and 1% high and 13% for 53 coordination numbers. No formation energy or thermal conductivity was compared.", "properties": {"density": {"bar": "met", "least_change_taken_as_resolved": "12%"}, "Young's modulus": {"bar": "missed, with an error in a change of 21% (23% among films), against a bar of 11% and 64% for predicting no change", "least_change_taken_as_resolved": "26%"}, "refractive index": {"bar": "missed, with an error in a change of 4.1% among films, against a bar of 3.5% and 19% for predicting no change", "least_change_taken_as_resolved": "7%"}, "dielectric constant κ": {"bar": "missed, with an error in a change of 37% (45% among films), against a bar of 15% and 90% for predicting no change", "least_change_taken_as_resolved": "57%"}, "Tauc gap": {"bar": "missed, with an error in a change of 23%, against a bar of 9% and 39% for predicting no change", "least_change_taken_as_resolved": "26%"}, "mean bond length": {"bar": "missed, with an error in a change of 2.7% among films, against a bar of 2% and 22% for predicting no change", "least_change_taken_as_resolved": "4%"}, "mean coordination number": {"bar": "missed, with an error in a change of 13% (15% among films), against a bar of 10% and 69% for predicting no change", "least_change_taken_as_resolved": "17%"}}}, "atoms_in_the_cell": {"B": 10, "Ge": 9, "O": 63, "Si": 15}, "density_g_per_cm3": 2.577, "youngs_modulus_gpa": 37.906, "mean_coordination": 3.706, "mean_bond_length_angstrom": 1.595, "formation_energy_ev_per_atom": -2.517, "bulk_modulus_gpa": 24.55, "shear_modulus_gpa": 15.252, "failures": [], "structure_from_the_learned_potential": {"cubic_cell_side_angstrom": 11.223, "positions_angstrom": {"B": [[4.22, 9.872, 10.461], [9.336, 2.242, 2.576], [1.286, 1.94, 10.875], [5.691, 4.318, 10.289], [7.667, 1.332, 1.28], [9.595, 4.346, 3.912], [4.643, 5.785, 4.058], [10.809, 2.902, 7.521], [6.926, 8.33, 7.546], [6.485, 9.626, 3.139]], "Ge": [[7.816, 2.691, 9.996], [9.935, 6.184, 0.487], [4.958, 3.854, 5.982], [3.704, 10.547, 3.214], [10.838, 8.973, 1.86], [5.042, 3.673, 1.566], [0.245, 0.5, 8.764], [4.28, 8.21, 8.162], [8.745, 1.057, 7.583]], "O": [[5.999, 5.998, 4.125], [3.897, 6.527, 3.19], [0.955, 9.749, 5.858], [2.574, 9.383, 3.84], [3.457, 4.372, 1.716], [4.368, 2.271, 6.356], [9.665, 10.013, 1.14], [4.06, 4.719, 4.717], [4.714, 9.507, 9.241], [2.939, 8.689, 7.167], [4.837, 1.986, 1.192], [1.163, 9.076, 1.094], [6.956, 9.987, 4.369], [4.824, 4.918, 7.329], [5.928, 4.588, 0.376], [11.159, 6.049, 10.466], [8.141, 1.566, 2.567], [7.844, 9.131, 10.728], [10.093, 2.086, 1.432], [6.725, 3.946, 9.466], [5.664, 7.982, 7.134], [3.017, 0.133, 1.842], [11.079, 4.223, 7.457], [1.504, 8.014, 9.972], [5.176, 9.724, 2.758], [1.509, 5.409, 5.817], [9.909, 4.582, 1.119], [11.117, 9.617, 3.452], [9.546, 2.54, 7.149], [2.972, 0.091, 6.621], [0.713, 3.148, 11.166], [10.272, 7.3, 1.792], [7.399, 0.1, 0.798], [8.358, 4.91, 3.766], [4.091, 0.631, 4.306], [9.865, 11.169, 8.355], [10.566, 5.152, 4.41], [2.471, 6.766, 0.972], [4.469, 11.151, 10.851], [4.399, 4.344, 9.838], [0.813, 7.464, 4.473], [3.909, 6.742, 8.995], [7.464, 2.404, 0.464], [6.628, 3.79, 5.466], [0.5, 0.887, 10.441], [2.323, 4.763, 8.241], [9.798, 3.025, 3.597], [9.53, 3.079, 10.139], [3.551, 8.99, 0.04], [2.617, 1.791, 11.051], [8.483, 6.613, 10.831], [7.376, 9.137, 2.207], [7.56, 9.336, 6.887], [7.557, 1.425, 8.823], [5.546, 11.049, 6.361], [1.33, 10.426, 8.39], [8.066, 0.479, 6.097], [1.511, 5.396, 3.059], [0.562, 2.005, 7.898], [6.097, 3.657, 2.935], [7.536, 7.678, 8.582], [10.059, 8.186, 9.433], [0.503, 6.689, 7.934]], "Si": [[0.791, 5.849, 4.429], [8.492, 7.928, 9.858], [2.177, 8.17, 0.219], [3.726, 0.955, 0.636], [10.365, 3.232, 0.32], [2.826, 5.779, 2.206], [1.081, 9.047, 4.406], [6.996, 10.5, 5.894], [1.063, 5.27, 7.362], [2.064, 10.041, 7.005], [6.826, 4.583, 4.047], [4.269, 0.719, 5.913], [8.063, 9.861, 0.932], [3.842, 5.177, 8.576], [0.189, 7.261, 9.408]]}}, "structure_relaxed_by_dft": {"cubic_cell_side_angstrom": 11.219, "positions_angstrom": {"B": [[4.23, 9.866, 10.447], [9.338, 2.234, 2.585], [1.294, 1.939, 10.878], [5.699, 4.326, 10.289], [7.659, 1.331, 1.286], [9.599, 4.341, 3.906], [4.642, 5.799, 4.053], [10.803, 2.897, 7.528], [6.917, 8.316, 7.536], [6.483, 9.613, 3.137]], "Ge": [[7.821, 2.699, 10.001], [9.93, 6.183, 0.487], [4.958, 3.865, 5.982], [3.704, 10.537, 3.213], [10.834, 8.984, 1.854], [5.043, 3.669, 1.563], [0.241, 0.493, 8.773], [4.274, 8.2, 8.152], [8.732, 1.049, 7.59]], "O": [[6.002, 6.0, 4.106], [3.891, 6.535, 3.18], [0.951, 9.752, 5.858], [2.57, 9.372, 3.834], [3.462, 4.377, 1.714], [4.367, 2.277, 6.345], [9.659, 10.016, 1.121], [4.055, 4.743, 4.73], [4.711, 9.506, 9.217], [2.933, 8.677, 7.154], [4.847, 1.983, 1.187], [1.161, 9.082, 1.08], [6.956, 9.982, 4.365], [4.828, 4.926, 7.334], [5.933, 4.599, 0.386], [11.159, 6.043, 10.463], [8.14, 1.563, 2.574], [7.834, 9.119, 10.719], [10.091, 2.082, 1.434], [6.738, 3.962, 9.467], [5.653, 7.967, 7.117], [3.025, 0.133, 1.839], [11.08, 4.217, 7.455], [1.502, 8.015, 9.958], [5.169, 9.703, 2.762], [1.509, 5.413, 5.812], [9.911, 4.581, 1.128], [11.108, 9.627, 3.448], [9.532, 2.539, 7.17], [2.972, 0.091, 6.629], [0.725, 3.15, 11.174], [10.272, 7.306, 1.788], [7.39, 0.099, 0.802], [8.357, 4.896, 3.738], [4.087, 0.626, 4.305], [9.853, 11.154, 8.369], [10.559, 5.156, 4.409], [2.461, 6.766, 0.963], [4.482, 11.143, 10.844], [4.403, 4.34, 9.839], [0.807, 7.466, 4.464], [3.911, 6.739, 9.006], [7.462, 2.41, 0.471], [6.631, 3.803, 5.466], [0.498, 0.886, 10.448], [2.324, 4.761, 8.237], [9.81, 3.018, 3.604], [9.537, 3.083, 10.137], [3.555, 8.983, 0.028], [2.625, 1.783, 11.042], [8.47, 6.596, 10.828], [7.373, 9.128, 2.199], [7.549, 9.329, 6.884], [7.549, 1.42, 8.839], [5.545, 11.046, 6.358], [1.327, 10.411, 8.397], [8.063, 0.482, 6.096], [1.506, 5.4, 3.053], [0.561, 1.996, 7.908], [6.084, 3.652, 2.94], [7.519, 7.666, 8.579], [10.047, 8.173, 9.434], [0.503, 6.685, 7.928]], "Si": [[0.788, 5.852, 4.425], [8.476, 7.913, 9.852], [2.179, 8.173, 0.208], [3.736, 0.951, 0.63], [10.37, 3.231, 0.329], [2.821, 5.784, 2.196], [1.073, 9.051, 4.405], [6.995, 10.495, 5.886], [1.065, 5.268, 7.356], [2.06, 10.036, 7.006], [6.829, 4.583, 4.04], [4.266, 0.72, 5.914], [8.054, 9.856, 0.923], [3.841, 5.174, 8.582], [0.188, 7.256, 9.402]]}}, "run_times": ["melt and quench on the learned potential PET-MAD-S 1.6 (with VASP's single points, to correct its pressure), 6 runs (97 to 102 atoms): 5,561 to 10,112 s each on 4 vCPUs (AMD EPYC, Intel Xeon).", "r²SCAN+rVV10 relaxation in VASP, 6 runs (97 to 102 atoms): 542 to 1,590 s each on 16 vCPUs (AMD EPYC).", "r²SCAN response to a field in VASP, 4 runs (97 to 102 atoms): 1,393 to 2,199 s each on 16 vCPUs (AMD EPYC, Intel Xeon).", "r²SCAN response to a field in VASP (again, by damped steps, as the Born charges had missed their sum rule), 3 runs (97 to 100 atoms): 1,505 to 3,624 s each on 16 vCPUs (AMD EPYC, Intel Xeon).", "r²SCAN+rVV10 force constants in VASP, 4 runs (97 to 102 atoms): 1,183 to 2,213 s each on 16 vCPUs (AMD EPYC).", "r²SCAN+rVV10 elastic constants in VASP, 6 runs (97 to 102 atoms): 1,456 to 2,553 s each on 16 vCPUs (AMD EPYC, Intel Xeon).", "HSE06 levels in VASP, 4 runs (97 to 102 atoms): 198 to 438 s each on 16 vCPUs (AMD EPYC).", "r²SCAN optical spectrum in VASP, 4 runs (97 to 102 atoms): 555 to 1,116 s each on 16 vCPUs (AMD EPYC, Intel Xeon)."]}